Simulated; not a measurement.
{"formula": "BaSnAsO", "space_group": "P6_3mc", "property": "Mössbauer parameters", "of": {"nucleus": "119Sn"}, "method": {"name": "r²SCAN+rVV10", "program": "dft", "known_error": "In our tests its isomer shifts missed 27 measured ones by 0.12 mm/s on average, and its splittings were typically a quarter off, and too large for tin(II)."}, "notes": ["The parameters are for atoms at rest. Velocities are for the γ ray of 23.87 keV. The splitting has the sign of eQVzz, for the excited level's tabulated quadrupole moment Q of −132 mb (Stone, IAEA, INDC(NDS)-0833, 2021).", "The isomer shift is against CaSnO₃ or SnO₂, from the density at the nucleus by a straight line that is fitted to the measured shifts of 27 sites. How well it ranks similar crystals hasn't been tested.", "Spin–orbit coupling is left out, which can move the gradients at and beside Sn. In our tests it moved some heavy elements' by next to nothing, and Bi's in Bi₂Se₃ by over half."], "values": {"sites": {"Sn": {"isomer_shift_mm_per_s": 2.2, "quadrupole_splitting_mm_per_s": 0.56, "Vzz_1e21_V_per_m2": -6.71, "asymmetry": 0, "Vzz_axis": "along c (towards a neighbouring O)"}}}, "structure": {"cell": {"a": 4.556, "c": 11.643}, "sites": [["Ba", "2b", "1/3", "2/3", 0], ["Sn", "2a", 0, 0, 0.2345], ["As", "2b", "1/3", "2/3", 0.2922], ["O", "2a", 0, 0, 0.0607]], "relaxed_in": "r²SCAN+rVV10", "starting_structure": "a calculated one from the Alexandria database"}, "ground_state": {"method": "r²SCAN+rVV10", "program": "dft", "energy_above_hull_meV_per_atom": 104, "magnetic_order": "none"}, "notes_on_the_results": {"notes": ["By Löwdin's projections, Sn's valence shell holds 1.37 s and 2.02 p electrons, of which the p orbital along the axis of Vzz holds 0.59 electrons, and the two across it 0.72 each on average. These counts move charge from anions to cations, so they compare only between sites with like neighbours, and to about 0.03 electron. In our tests an imbalance of under 0.2 electron followed the gradient poorly. In a few test crystals an s electron was worth about +3.6 mm/s of shift, and a p electron −0.4."]}, "run_times": {"this_property": ["r²SCAN+rVV10 single point with electric field gradients, 2 runs (8 atoms): 15 s (1,176 k-points) and 17 s (2,268 k-points) on 16 vCPUs (AMD EPYC).", "r²SCAN+rVV10 single point (8 atoms, 605 k-points): 31 s on 4 vCPUs (AMD EPYC).", "Together these used 11 vCPU-minutes."]}}